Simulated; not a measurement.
{"formula": "Ti2MoSi6", "space_group": "C222", "property": "orbital make-up of the electronic states", "method": {"name": "r²SCAN, with Löwdin's projections of the states", "program": "our DFT code", "known_error": "In our tests on 61 crystals, our DFT code and VASP agreed within 0.05 eV on a centre and 1 point on a share nine times in ten, but another choice of orbitals often changes a share by 10 to 60% of itself, and typically moves a centre by 0.1 eV, or by 0.3 for an early metal's d and 0.7 for a metal's p."}, "notes": ["Our DFT code projects the states on free atoms' orbitals, made orthogonal by Löwdin's method, and our own script averages over energy, so counts and shares are approximate.", "A shell's centre is the mean energy of the middle 80% of its filled states, over all its element's atoms, and its marks are the means around their 10% and 90% points. Its count includes its share of the bonds, so a formally empty shell has one too.", "Energies are from the Fermi level, and states are counted down to −17 eV. A shell may have gaps between its marks, so its centre is a mean and needn't be a level. Weight in a distant band can pull a mark far out, and the centre too.", "Densities of states are of both spins, and are converged to about 5%, except beside narrow peaks and in dips. Those at the Fermi level are averaged over about 0.1 eV, so beside a steep edge they take in its tail.", "The rest of the states lies in shells that aren't named, such as most elements' outer s, or in no orbital, as between the atoms. Most metals' empty p shells aren't projected on, so their neighbours' counts and shares take in part of that weight."], "values": {"filled_shells": {"Ti 3d": {"electrons_per_atom": 3.2, "centre_eV": -2.07, "lower_mark_eV": -6.3, "upper_mark_eV": -0.5}, "Mo 4d": {"electrons_per_atom": 5.6, "centre_eV": -2.99, "lower_mark_eV": -7.0, "upper_mark_eV": -1.0}, "Si 3p": {"electrons_per_atom": 2.7, "centre_eV": -4.34, "lower_mark_eV": -9.6, "upper_mark_eV": -1.4}}, "states_at_the_fermi_level_per_eV_per_atom": 0.26, "mean_states_per_eV_per_atom_in_ranges_from_the_fermi_level": {"−1.5 to 0 eV": 0.43, "−0.3 to 0 eV": 0.26, "0 to 0.3 eV": 0.28, "0 to 1.5 eV": 0.3}, "shares_at_the_fermi_level_percent": {"Ti 3d": 51, "Mo 4d": 21, "Si 3p": 20, "the rest": 8}, "states_at_the_fermi_level_per_eV_per_atom_of_its_element": {"Ti 3d": 0.6, "Mo 4d": 0.5, "Si 3p": 0.079}}, "structure": {"cell": {"a": 4.684, "b": 8.126, "c": 6.483}, "sites": [["Ti", "4k", 0.25, 0.25, 0.6661], ["Mo", "2a", 0, 0, 0], ["Si", "4g", 0, 0.3343, 0], ["Si", "8l", 0.2361, 0.4203, 0.3326]], "relaxed_in": "r²SCAN", "starting_structure": "a calculated one from the Materials Project"}, "ground_state": {"method": "r²SCAN", "program": "our DFT code", "energy_above_hull_meV_per_atom": 12, "magnetic_order": "none"}, "notes_on_the_results": {"notes": ["Within 1.5 eV of the Fermi level the density of states, per eV and atom and averaged over about 0.1 eV, is highest (0.69) at −1.10 eV. Within 1.5 eV of the Fermi level it is lowest (0.061) at +1.45 eV."]}, "run_times": {"this_property": ["Our DFT code, r²SCAN single point with density of states (9 atoms, 486 k-points, 2,560-point k-mesh for the density of states): 27 s on 16 vCPUs (AMD EPYC)."]}}